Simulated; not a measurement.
{"formula": "Ca2PtO4", "space_group": "Pbam", "property": "phonon spectrum", "method": {"name": "harmonic phonons by finite displacements in r²SCAN", "program": "The DFT code for the forces and phonopy 4.13 for the interpolation, with our own scripts for the force constants and sums", "known_error": "In our tests of r²SCAN on insulators without moments, the highest optical frequency at Γ, without any longitudinal shift, was typically 1.3% from the measured one (91 crystals) and the entropy at 298 K 1.2% (62), with nine in ten within about 6 and 4%, but one soft polar mode was 30% too low."}, "notes": ["The force constants are from frozen waves at 9 distinct wavevectors, on a superlattice that is at least 12 Å across.", "The LO–TO splitting is from Born charges and ε∞ found by perturbation theory with r²SCAN.", "The optical frequencies at Γ are without the shift of the longitudinal modes.", "The sums over the modes are given whether or not the crystal survives to each temperature, and leave out anharmonicity and thermal expansion.", "An instability between the calculated wavevectors could be missed, as could a weak one to a uniform strain.", "The Debye temperature is that of a Debye spectrum with the same mean frequency, and can lie far from the usual one, which rests on the sound waves.", "The dispersion's lines are in the reciprocal axes of the conventional cell, and run from Γ up to the wave that doubles the primitive cell. A point with * is interpolated, which is least sure for the lowest branches, and can make a real mode imaginary. At ζ = 0 the longitudinal modes have their shift for that direction.", "Wavevectors q are in the reciprocal axes of the conventional cell.", "The values leave out spin–orbit coupling.", "The remaining notes are on the crystal's structure and ground state.", "In our tests on compounds of Rh, Ir, Pd, Pt or Au with oxygen or a halogen, the gap in r²SCAN was typically 30 to 50% narrower than HSE06's, which may itself be too wide."], "structure": {"cell": {"a": 5.736, "b": 9.49, "c": 3.226}, "sites": [["Ca", "4g", 0.0781, 0.3154, 0], ["Pt", "2b", 0, 0, 0.5], ["O", "4g", 0.2127, 0.048, 0], ["O", "4h", 0.137, 0.8026, 0.5]], "relaxed_in": "r²SCAN", "starting_structure": "a calculated one from the Open Quantum Materials Database"}, "values": {"has_imaginary_modes": false, "highest_frequency_cm-1": 630, "optical_frequencies_at_gamma_cm-1": [98, 98, 108, 110, 125, 164, 166, 188, 192, 205, 207, 223, 229, 262, 281, 340, 344, 371, 374, 381, 387, 411, 415, 419, 441, 456, 459, 489, 489, 494, 498, 508, 508, 533, 549, 550, 585, 595, 604], "highest_longitudinal_frequency_at_gamma_cm-1": 630, "frequencies_at_zone_boundary_cm-1": {"q = (0, 1/2, 0)": [52, 52, 52, 52, 87, 87, 146, 146, 154, 154, 188, 188, 206, 206, 241, 241, 271, 271, 349, 349, 374, 374, 392, 392, 401, 401, 434, 434, 457, 457, 489, 489, 503, 503, 521, 521, 546, 546, 589, 589, 619, 619], "q = (1/2, 1/2, 0)": [77, 77, 79, 79, 115, 115, 121, 121, 163, 163, 178, 178, 182, 182, 265, 265, 285, 285, 301, 301, 376, 376, 399, 399, 432, 432, 451, 451, 451, 451, 469, 469, 492, 492, 516, 516, 554, 554, 595, 595, 604, 604], "q = (1/2, 0, 0)": [77, 77, 86, 86, 103, 103, 135, 135, 161, 161, 175, 175, 179, 179, 265, 265, 276, 276, 311, 311, 378, 378, 398, 398, 429, 429, 433, 433, 451, 451, 477, 477, 492, 492, 523, 523, 566, 566, 595, 595, 599, 599], "q = (0, 0, 1/2)": [110, 144, 155, 158, 159, 166, 171, 176, 204, 204, 244, 254, 264, 265, 269, 272, 279, 283, 341, 351, 359, 368, 376, 411, 421, 421, 421, 438, 449, 461, 467, 468, 500, 507, 513, 524, 527, 531, 545, 567, 567, 580], "q = (0, 1/2, 1/2)": [128, 128, 155, 155, 159, 159, 180, 180, 202, 202, 248, 248, 266, 266, 269, 269, 280, 280, 349, 349, 364, 364, 383, 383, 426, 426, 442, 442, 450, 450, 466, 466, 504, 504, 504, 504, 537, 537, 557, 557, 574, 574], "q = (1/2, 1/2, 1/2)": [137, 137, 149, 149, 166, 166, 182, 182, 218, 218, 240, 240, 278, 278, 278, 278, 302, 302, 310, 310, 360, 360, 400, 400, 426, 426, 440, 440, 461, 461, 486, 486, 488, 488, 513, 513, 528, 528, 530, 530, 573, 573], "q = (1/2, 0, 1/2)": [139, 139, 156, 156, 160, 160, 181, 181, 220, 220, 239, 239, 271, 271, 285, 285, 295, 295, 316, 316, 359, 359, 402, 402, 430, 430, 442, 442, 466, 466, 473, 473, 496, 496, 502, 502, 530, 530, 533, 533, 573, 573]}, "dispersion_cm-1": {"(ζ, 0, 0)": {"ζ = 0": [0, 0, 0, 98, 98, 108, 110, 125, 164, 175, 188, 205, 207, 219, 223, 229, 262, 281, 340, 344, 371, 374, 381, 387, 411, 419, 441, 449, 456, 459, 489, 489, 494, 498, 508, 533, 549, 550, 585, 595, 604, 617], "ζ = 1/4*": [45, 46, 74, 92, 102, 104, 120, 124, 169, 169, 179, 193, 196, 209, 215, 258, 267, 275, 321, 341, 374, 376, 386, 402, 407, 424, 438, 453, 455, 457, 467, 490, 492, 498, 510, 530, 548, 572, 581, 593, 603, 614], "ζ = 1/2": [77, 77, 86, 86, 103, 103, 135, 135, 161, 161, 175, 175, 179, 179, 265, 265, 276, 276, 311, 311, 378, 378, 398, 398, 429, 429, 433, 433, 451, 451, 477, 477, 492, 492, 523, 523, 566, 566, 595, 595, 599, 599]}, "(0, ζ, 0)": {"ζ = 0": [0, 0, 0, 98, 98, 108, 110, 125, 164, 166, 192, 205, 207, 223, 225, 229, 262, 281, 344, 355, 371, 377, 381, 387, 411, 415, 419, 441, 456, 459, 489, 489, 498, 507, 508, 533, 540, 550, 585, 595, 604, 630], "ζ = 1/4*": [26, 27, 45, 77, 78, 116, 127, 131, 159, 166, 184, 205, 205, 207, 235, 238, 263, 278, 345, 353, 372, 376, 384, 391, 403, 410, 427, 439, 457, 458, 489, 489, 500, 506, 512, 530, 542, 549, 587, 591, 610, 627], "ζ = 1/2": [52, 52, 52, 52, 87, 87, 146, 146, 154, 154, 188, 188, 206, 206, 241, 241, 271, 271, 349, 349, 374, 374, 392, 392, 401, 401, 434, 434, 457, 457, 489, 489, 503, 503, 521, 521, 546, 546, 589, 589, 619, 619]}, "(0, 0, ζ)": {"ζ = 0": [0, 0, 0, 98, 98, 108, 110, 125, 166, 171, 188, 192, 205, 207, 223, 229, 262, 281, 340, 344, 371, 374, 381, 387, 411, 415, 419, 443, 456, 489, 489, 494, 498, 508, 508, 533, 549, 550, 585, 595, 604, 607], "ζ = 1/4*": [83, 88, 113, 116, 146, 155, 161, 163, 182, 201, 206, 206, 250, 251, 258, 272, 298, 308, 309, 322, 323, 332, 379, 412, 416, 445, 446, 447, 448, 463, 465, 470, 496, 499, 504, 536, 551, 559, 572, 573, 580, 593], "ζ = 1/2": [110, 144, 155, 158, 159, 166, 171, 176, 204, 204, 244, 254, 264, 265, 269, 272, 279, 283, 341, 351, 359, 368, 376, 411, 421, 421, 421, 438, 449, 461, 467, 468, 500, 507, 513, 524, 527, 531, 545, 567, 567, 580]}}, "density_of_states": {"bin_width_cm-1": 40, "percent_of_modes": [0, 2, 5, 9, 8, 7, 7, 8, 5, 4, 9, 11, 9, 7, 7, 1]}, "mean_frequency_cm-1": 347, "mean_frequency_by_element_cm-1": {"Ca": 240, "Pt": 188, "O": 440}, "debye_temperature_of_the_mean_frequency_K": 666, "widest_gap_cm-1": 0, "zero_point_energy_meV_per_atom": 64.5, "vibrational_free_energy_meV_per_atom": {"50 K": 64, "100 K": 63, "200 K": 55, "298 K": 40, "600 K": -44, "1000 K": -211}, "vibrational_entropy_J_per_K_mol_atoms": {"50 K": 0.9, "100 K": 4.0, "200 K": 11.6, "298 K": 18.6, "600 K": 33.7, "1000 K": 45.9}, "isochoric_heat_capacity_J_per_K_mol_atoms": {"50 K": 2.3, "100 K": 7.1, "200 K": 15.2, "298 K": 19.4, "600 K": 23.3, "1000 K": 24.3}, "isochoric_specific_heat_at_298_K_J_per_g_K": 0.4, "mean_on_site_force_constant_N_per_m": {"Ca": 156, "Pt": 598, "O": 196}, "rms_displacement_along_one_axis_at_298_K_Å": {"Ca": 0.077, "Pt": 0.054, "O": 0.075}, "rms_displacement_along_one_axis_at_0_K_Å": {"Ca": 0.045, "Pt": 0.025, "O": 0.053}, "rms_displacement_by_axis_at_298_K_Å": {"Ca": {"a": 0.073, "b": 0.089, "c": 0.066}, "Pt": {"a": 0.058, "b": 0.057, "c": 0.048}, "O": {"a": 0.075, "b": 0.079, "c": 0.07}}}, "ground_state": {"method": "r²SCAN", "program": "dft", "energy_above_hull_meV_per_atom": 0, "magnetic_order": "none"}, "notes_on_the_results": {"notes": ["The zone's boundary is listed only where a wave doubles the cell. The softest mode there has 56% of its kinetic energy on Pt, 26% on Ca and 19% on O, and moves the atoms mostly along c.", "The spectrum has no gap wider than 6 cm⁻¹."]}, "run_times": {"this_property": ["r²SCAN single point (14 atoms, 192 k-points): 20 s on 4 vCPUs (AMD EPYC).", "r²SCAN single point, 84 runs: from 9 s (14 atoms, 192 k-points) to 53 s (56 atoms, 48 k-points) on 16 vCPUs, summing to 36 min.", "r²SCAN DFPT permittivity and Born charges with their ground state (14 atoms, 135 k-points, further k-points of its own for the field's response): 18 s on 16 vCPUs (AMD EPYC).", "phonopy, phonon spectrum and thermal properties from given force constants (14 atoms): 5 s on 4 vCPUs (AMD EPYC).", "phonopy, phonon density of states from given force constants (14 atoms): 4 s on 4 vCPUs (AMD EPYC).", "phonopy, phonon dispersion from given force constants (14 atoms): 4 s on 4 vCPUs (AMD EPYC).", "Together these used 9.7 vCPU-hours."]}}